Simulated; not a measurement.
{"material": "amorphous Be₀.₈Hf₀.₂O₁.₂ on InGaAs₂", "family": "amorphous insulators on silicon, germanium and other cubic channels", "design": {"channel": "InGaAs2", "host": "Be", "guest": "Hf", "share": 0.2, "nitrogen": 0}, "what": "one cell of amorphous Be₀.₈Hf₀.₂O₁.₂", "formula": "Be48Hf12O72", "method": "Quenched from the melt with the learned potential PET-MAD, which also gave the vibrations, and relaxed with its cell in r²SCAN (our DFT code). The gap with vibrations is from one snapshot, so its difference from the gap at rest is noisy. A gap is at Γ. It passes over one filled level for every 20 anions, and up to as many empty ones that are spread over fewer than ten atoms. The optical permittivity is from r²SCAN in VASP.", "check_against_measurements": {"summary": "This method failed its check, against internal photoemission from one group on 12 channels and photoemission from seven groups on silicon. Between channels, a change in the insulator's conduction edge over the channel's valence edge was 0.68 eV off (root mean square), where 0.5 was allowed and predicting no change gives 0.70. A change of insulator was 0.69 eV off for electrons, against 0.64, and 0.87 for holes, against 0.92. Without silica, both were about twice as far off as predicting no change. Against internal photoemission, the conduction edges of insulators other than silica lay 0.5 eV too low on silicon, on average, and 0.5 eV too high on germanium. Barriers for holes were 0.7 eV too high on average, and Al₂O₃'s and HfO₂'s on silicon 0.9 to 2.3 eV too high. Nine of the alloy channels weren't compared, SiGe among them. The channel's gap, which the barrier for electrons subtracts, is unchecked, as are the density, the permittivity and the bonds.", "properties": {}}, "caveats": ["By our own rule, a cell is partly crystallised if its cations' strongest Bragg peak is over half a perfect crystal's. Glassy ones have 0.15 to 0.4 of it, and some lie between.", "The hybrid's gaps of these glasses can miss those of real films by about 2 eV either way. Silica's is 9.9 eV against a measured 8.9 (Afanas'ev and Stesmans, 2000)."], "quench_ps": 15.0, "partly_crystallised": false, "density_g_cm3": 4.551, "optical_permittivity_zz": 3.012, "gap_ev": {"r2scan": 5.115, "hse06": 6.266, "dielectric_dependent_pbe0": 7.822, "dielectric_dependent_pbe0_with_vibrations": 7.234}, "cations": {"Be": {"anions_around": 3.458, "median_bond_angstrom": 1.581}, "Hf": {"anions_around": 6.5, "median_bond_angstrom": 2.114}}, "largest_force_left_ev_angstrom": 0.014, "structure_from_learned_potential": {"lattice_angstrom": [[11.078, 0.0, 0.0], [0.0, 11.078, 0.0], [0.0, 0.0, 11.078]], "sites_fractional": [["Hf", 0.7874, 0.4444, 0.9621], ["O", 0.9953, 0.9464, 0.5082], ["Be", 0.5518, 0.5928, 0.8191], ["Be", 0.0688, 0.6315, 0.201], ["O", 0.86, 0.5937, 0.0414], ["O", 0.6972, 0.8819, 0.7412], ["Be", 0.9856, 0.2439, 0.5117], ["O", 0.8053, 0.7868, 0.4602], ["O", 0.1937, 0.0737, 0.1608], ["O", 0.1841, 0.7571, 0.9003], ["Be", 0.0381, 0.5733, 0.5433], ["Be", 0.2349, 0.7459, 0.5661], ["Be", 0.0976, 0.4651, 0.091], ["O", 0.1434, 0.4917, 0.4364], ["O", 0.3836, 0.3922, 0.9934], ["O", 0.6239, 0.4005, 0.0437], ["Be", 0.6109, 0.7808, 0.6871], ["Be", 0.1919, 0.824, 0.2662], ["O", 0.569, 0.6518, 0.4247], ["O", 0.5215, 0.7236, 0.7899], ["Hf", 0.8497, 0.896, 0.8395], ["Be", 0.1119, 0.805, 0.0036], ["Be", 0.5876, 0.3789, 0.4843], ["O", 0.9569, 0.0054, 0.1331], ["Hf", 0.2648, 0.2361, 0.1246], ["Be", 0.6626, 0.1272, 0.2435], ["Be", 0.8595, 0.0336, 0.2283], ["O", 0.7997, 0.9136, 0.2665], ["O", 0.547, 0.3978, 0.3494], ["O", 0.9051, 0.5843, 0.498], ["Be", 0.4237, 0.4156, 0.6839], ["Be", 0.197, 0.6238, 0.4108], ["O", 0.1238, 0.5968, 0.0642], ["O", 0.1725, 0.8567, 0.1186], ["Be", 0.4967, 0.2897, 0.2868], ["O", 0.2068, 0.0787, 0.4262], ["O", 0.4406, 0.0243, 0.4837], ["O", 0.5487, 0.069, 0.6968], ["O", 0.1171, 0.334, 0.0423], ["Be", 0.9691, 0.0194, 0.623], ["O", 0.2341, 0.1036, 0.6857], ["O", 0.0839, 0.5018, 0.6584], ["O", 0.7001, 0.6922, 0.1902], ["O", 0.9377, 0.1652, 0.6265], ["O", 0.4607, 0.4865, 0.8075], ["Hf", 0.3658, 0.0953, 0.8259], ["Be", 0.1239, 0.2352, 0.9029], ["Be", 0.5308, 0.1106, 0.0589], ["O", 0.6334, 0.051, 0.1273], ["O", 0.2964, 0.4581, 0.623], ["Be", 0.6174, 0.5689, 0.5442], ["Be", 0.9857, 0.2752, 0.0417], ["Be", 0.0558, 0.4239, 0.777], ["O", 0.1034, 0.288, 0.7721], ["Be", 0.3788, 0.541, 0.5414], ["Be", 0.201, 0.6235, 0.9491], ["Be", 0.4412, 0.6695, 0.0831], ["O", 0.9739, 0.8117, 0.9886], ["O", 0.3661, 0.6385, 0.9674], ["Hf", 0.5427, 0.3334, 0.8962], ["O", 0.4748, 0.8088, 0.1082], ["Hf", 0.6235, 0.549, 0.288], ["O", 0.4037, 0.3282, 0.1973], ["O", 0.2702, 0.8785, 0.526], ["O", 0.1296, 0.2803, 0.5377], ["Be", 0.5205, 0.1362, 0.4431], ["Be", 0.2655, 0.9786, 0.6279], ["O", 0.5643, 0.2415, 0.5285], ["O", 0.0834, 0.9142, 0.3104], ["O", 0.5326, 0.8381, 0.5832], ["Be", 0.8337, 0.6378, 0.1835], ["Be", 0.8012, 0.672, 0.5359], ["O", 0.3275, 0.8862, 0.3031], ["Be", 0.6656, 0.0177, 0.7536], ["Be", 0.348, 0.499, 0.9056], ["O", 0.7029, 0.4725, 0.4827], ["O", 0.4445, 0.2747, 0.734], ["O", 0.4084, 0.1084, 0.1212], ["O", 0.7968, 0.1507, 0.2743], ["O", 0.0055, 0.1519, 0.3909], ["O", 0.6821, 0.5536, 0.8499], ["Hf", 0.8843, 0.2187, 0.796], ["Be", 0.1543, 0.216, 0.6628], ["O", 0.8823, 0.3472, 0.097], ["Be", 0.1517, 0.2038, 0.3991], ["O", 0.4819, 0.5629, 0.1646], ["Be", 0.5288, 0.2008, 0.6513], ["Be", 0.1694, 0.418, 0.5593], ["O", 0.7719, 0.8814, 0.0163], ["Be", 0.1203, 0.4129, 0.3219], ["Be", 0.216, 0.5548, 0.7149], ["Hf", 0.4564, 0.8006, 0.4289], ["O", 0.1653, 0.6886, 0.2919], ["Be", 0.0737, 0.0219, 0.4134], ["O", 0.5935, 0.8729, 0.3333], ["O", 0.2485, 0.1762, 0.9339], ["Be", 0.4484, 0.4318, 0.1141], ["Be", 0.8997, 0.8922, 0.0784], ["O", 0.1042, 0.7012, 0.5149], ["Be", 0.4803, 0.9673, 0.6146], ["Be", 0.7579, 0.6342, 0.7666], ["Be", 0.7284, 0.8606, 0.3733], ["O", 0.1805, 0.2927, 0.2891], ["O", 0.2122, 0.5152, 0.8525], ["O", 0.9474, 0.7043, 0.2364], ["O", 0.9255, 0.4107, 0.839], ["Be", 0.0881, 0.9814, 0.1769], ["Hf", 0.35, 0.7829, 0.8283], ["O", 0.7738, 0.0741, 0.8192], ["Be", 0.9049, 0.432, 0.2061], ["O", 0.3305, 0.6523, 0.4679], ["O", 0.8996, 0.3357, 0.4303], ["O", 0.5151, 0.1583, 0.9293], ["O", 0.9874, 0.1832, 0.939], ["O", 0.3688, 0.936, 0.7164], ["Be", 0.8364, 0.4645, 0.4365], ["O", 0.8608, 0.7072, 0.8209], ["O", 0.7197, 0.306, 0.841], ["O", 0.6997, 0.6586, 0.6368], ["Be", 0.3055, 0.9858, 0.4235], ["O", 0.9788, 0.9632, 0.7471], ["O", 0.5507, 0.1657, 0.3129], ["Be", 0.9061, 0.6901, 0.9535], ["Hf", 0.6493, 0.8636, 0.1505], ["Hf", 0.9821, 0.7889, 0.4023], ["O", 0.8063, 0.5055, 0.2699], ["O", 0.5043, 0.483, 0.5763], ["Be", 0.8866, 0.2174, 0.354], ["Hf", 0.3357, 0.9473, 0.1205], ["O", 0.2706, 0.6903, 0.6917], ["O", 0.0403, 0.4753, 0.2225], ["O", 0.3563, 0.9437, 0.9368]]}, "structure_after_r2scan": {"lattice_angstrom": [[11.021, -0.06, -0.013], [-0.06, 10.965, -0.076], [-0.013, -0.076, 11.252]], "sites_fractional": [["Hf", 0.7878, 0.4464, 0.9625], ["O", 0.9985, 0.9476, 0.5053], ["Be", 0.548, 0.5928, 0.8184], ["Be", 0.0677, 0.6288, 0.2033], ["O", 0.8581, 0.6006, 0.0361], ["O", 0.6943, 0.8822, 0.7433], ["Be", 0.9917, 0.2394, 0.5163], ["O", 0.8063, 0.7855, 0.4565], ["O", 0.1982, 0.0738, 0.1582], ["O", 0.1806, 0.7522, 0.9037], ["Be", 0.0271, 0.5893, 0.5684], ["Be", 0.2343, 0.7461, 0.5656], ["Be", 0.0945, 0.46, 0.0946], ["O", 0.1558, 0.4861, 0.431], ["O", 0.383, 0.3868, 0.9882], ["O", 0.6169, 0.4012, 0.0399], ["Be", 0.6068, 0.7802, 0.6888], ["Be", 0.1939, 0.8237, 0.2651], ["O", 0.5742, 0.6487, 0.4231], ["O", 0.517, 0.7237, 0.7905], ["Hf", 0.8495, 0.8999, 0.8372], ["Be", 0.1114, 0.8051, 0.0054], ["Be", 0.587, 0.3753, 0.4855], ["O", 0.9588, 0.0139, 0.1364], ["Hf", 0.271, 0.2382, 0.1209], ["Be", 0.6625, 0.1314, 0.2452], ["Be", 0.8621, 0.04, 0.2326], ["O", 0.8021, 0.9186, 0.2684], ["O", 0.555, 0.3994, 0.3505], ["O", 0.8974, 0.5816, 0.5214], ["Be", 0.4201, 0.4156, 0.6817], ["Be", 0.1952, 0.6214, 0.4121], ["O", 0.1237, 0.5921, 0.0686], ["O", 0.173, 0.8537, 0.1203], ["Be", 0.5001, 0.2916, 0.2864], ["O", 0.211, 0.0809, 0.423], ["O", 0.4426, 0.0176, 0.4829], ["O", 0.5501, 0.0683, 0.6933], ["O", 0.117, 0.3298, 0.0434], ["Be", 0.9735, 0.015, 0.6228], ["O", 0.2332, 0.1038, 0.6858], ["O", 0.0824, 0.5044, 0.6607], ["O", 0.7008, 0.699, 0.1869], ["O", 0.9466, 0.1608, 0.6292], ["O", 0.4552, 0.4863, 0.8052], ["Hf", 0.3639, 0.093, 0.8264], ["Be", 0.1241, 0.234, 0.9025], ["Be", 0.5352, 0.1139, 0.0543], ["O", 0.6371, 0.059, 0.1269], ["O", 0.2927, 0.4596, 0.6253], ["Be", 0.6151, 0.5654, 0.5459], ["Be", 0.9847, 0.269, 0.0407], ["Be", 0.0671, 0.4312, 0.7875], ["O", 0.1036, 0.2891, 0.7743], ["Be", 0.374, 0.541, 0.5415], ["Be", 0.1988, 0.6198, 0.9533], ["Be", 0.4405, 0.6693, 0.0777], ["O", 0.9742, 0.8189, 0.9869], ["O", 0.3621, 0.6351, 0.9654], ["Hf", 0.5434, 0.3329, 0.8874], ["O", 0.4768, 0.8095, 0.1037], ["Hf", 0.6204, 0.5523, 0.2779], ["O", 0.4154, 0.3291, 0.1903], ["O", 0.2657, 0.8801, 0.5262], ["O", 0.1332, 0.2802, 0.5395], ["Be", 0.5182, 0.1326, 0.4409], ["Be", 0.2634, 0.9775, 0.6293], ["O", 0.5588, 0.2389, 0.5266], ["O", 0.0844, 0.9165, 0.308], ["O", 0.5309, 0.8352, 0.5842], ["Be", 0.831, 0.6376, 0.1776], ["Be", 0.7958, 0.6779, 0.5403], ["O", 0.3287, 0.8842, 0.303], ["Be", 0.6673, 0.0199, 0.7498], ["Be", 0.3448, 0.494, 0.9042], ["O", 0.7029, 0.4599, 0.5075], ["O", 0.4432, 0.2737, 0.7302], ["O", 0.4118, 0.1082, 0.1138], ["O", 0.7969, 0.1574, 0.2793], ["O", 0.0076, 0.1538, 0.3907], ["O", 0.6782, 0.553, 0.8486], ["Hf", 0.8905, 0.226, 0.793], ["Be", 0.1544, 0.2171, 0.6638], ["O", 0.8822, 0.3461, 0.0907], ["Be", 0.1575, 0.2059, 0.3969], ["O", 0.4835, 0.5638, 0.1565], ["Be", 0.5255, 0.1982, 0.6478], ["Be", 0.1676, 0.4206, 0.5554], ["O", 0.7727, 0.8901, 0.0151], ["Be", 0.1269, 0.4116, 0.3186], ["Be", 0.2149, 0.5553, 0.7146], ["Hf", 0.4598, 0.8007, 0.4288], ["O", 0.1626, 0.6889, 0.2959], ["Be", 0.0765, 0.0241, 0.4124], ["O", 0.5948, 0.8722, 0.3309], ["O", 0.2473, 0.1743, 0.9322], ["Be", 0.4655, 0.4266, 0.1007], ["Be", 0.9017, 0.9042, 0.072], ["O", 0.1006, 0.7002, 0.5151], ["Be", 0.4797, 0.9651, 0.6148], ["Be", 0.7541, 0.6338, 0.7658], ["Be", 0.7302, 0.8588, 0.3691], ["O", 0.1883, 0.2912, 0.2866], ["O", 0.2042, 0.511, 0.8513], ["O", 0.9459, 0.7001, 0.2376], ["O", 0.9301, 0.4169, 0.8444], ["Be", 0.0901, 0.9843, 0.1786], ["Hf", 0.3453, 0.7821, 0.8286], ["O", 0.779, 0.0782, 0.8105], ["Be", 0.9, 0.4294, 0.2028], ["O", 0.3293, 0.6545, 0.4707], ["O", 0.8987, 0.3315, 0.4511], ["O", 0.5175, 0.1566, 0.9245], ["O", 0.9864, 0.1802, 0.9346], ["O", 0.3668, 0.934, 0.7162], ["Be", 0.8369, 0.4522, 0.4855], ["O", 0.8578, 0.7088, 0.8201], ["O", 0.7222, 0.3085, 0.8401], ["O", 0.6943, 0.6615, 0.6386], ["Be", 0.3047, 0.9825, 0.4244], ["O", 0.9817, 0.9513, 0.7409], ["O", 0.5475, 0.1639, 0.3133], ["Be", 0.9033, 0.6966, 0.9502], ["Hf", 0.6515, 0.8688, 0.1488], ["Hf", 0.9845, 0.7903, 0.3982], ["O", 0.7953, 0.5045, 0.2481], ["O", 0.498, 0.4839, 0.5749], ["Be", 0.8853, 0.2192, 0.3651], ["Hf", 0.3373, 0.9464, 0.12], ["O", 0.2642, 0.692, 0.6914], ["O", 0.0377, 0.4697, 0.2247], ["O", 0.3523, 0.9419, 0.9365]]}, "run_times": ["r²SCAN and HSE06 on the channel's crystal in our DFT code (8 atoms): 279 s on 16 vCPUs (AMD EPYC).", "melt, quench and vibrations of the glass with PET-MAD, 6 runs (132 atoms): 2,787 to 2,950 s each on 4 vCPUs (AMD EPYC).", "r²SCAN relaxation of the glass in our DFT code, 6 runs (132 atoms): 144 to 952 s each on 16 vCPUs (AMD EPYC, Intel Xeon).", "levels of the glass in our DFT code, once with HSE06 and twice with dielectric-dependent PBE0, 6 runs (132 atoms): 293 to 838 s each on 16 vCPUs (AMD EPYC, Intel Xeon).", "melt and quench of the insulator on the channel with PET-MAD, 10 runs (287 atoms): 666 to 1,872 s each on 16 vCPUs (AMD EPYC, Intel Xeon).", "r²SCAN relaxation of the stack in our DFT code, 10 runs (287 atoms): 235 to 512 s each on 16 vCPUs (AMD EPYC, Intel Xeon)."]}